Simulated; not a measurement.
{"series": "Short-range repulsion between Pb and another atom", "what_changes": "the other atom's element", "about": "These values are gathered from the members' own records, and the series may have further members that aren't given here. A pair of members is compared in the methods that have both. The methods disagree on it if two put it in opposite orders, each by more than any stated margin, and it's otherwise too close to tell if one is within that margin. Signs are counted likewise. A percentage is null where the mean size is within the margin. Agreement between methods doesn't show that they're right.", "quantities": [{"quantity": "the closest approach at 10 eV, in Å", "methods_and_checks": [{"for": ["H", "He", "Li", "Be", "B", "C", "N", "O", "F", "Ne", "Na", "Mg", "Al", "Si", "P", "S", "Cl", "Ar", "K", "Ca", "Sc", "Ti", "V", "Cr", "Mn", "Fe", "Co", "Ni", "Cu", "Zn", "Ga", "Ge", "As", "Se", "Br", "Kr", "Rb", "Sr", "Y", "Zr", "Mo", "Ru", "Rh", "Pd", "Ag", "In", "Sn", "Sb", "Te", "Xe", "Cs", "Ba", "La", "Lu", "Hf", "Ta", "W", "Re", "Os", "Ir", "Pt", "Au", "Hg", "Tl", "Bi"], "about": "All-electron calculations in PySCF, spin-unrestricted, with scalar relativity (spin-free X2C), Gaussian nuclei, density fitting and no spin–orbit coupling. The basis is Dyall's uncontracted all-electron triple-zeta one, to which we added even-tempered diffuse functions, and d and f functions in its gaps. It has no counterpoise correction. Of the functionals, r²SCAN is the main one, and only ωB97M-V has a term for dispersion. At each distance r²SCAN searched the spins and the numbers of filled σ, π, δ and φ orbitals, in the like double-zeta basis, with real orbitals and the symmetry C2v. It moved one electron at a time, tried the neighbouring distances' configurations and orbitals, and tried opposite spins on the two atoms. The other methods ranked up to twelve of its configurations within 2 eV of its lowest, in that basis. Its own lowest few and each of theirs were then run in the triple-zeta basis, where each method gives its lowest. They all start from r²SCAN's orbitals, so they can miss a state that it puts higher or lacks, as where Hartree–Fock would part the two spins further, or slide into another of the same symmetry. No solution's stability was tested, so one may be a saddle point, and too high. For each free atom, up to eight within 2 eV were run in every method. A d-block atom was also run from every high-spin filling of its s and d orbitals, and of their hybrids. Under about 100 eV, Hartree–Fock then made a like search of its own for the pair, and gives the lower of its two results. MP2 and CCSD(T) weren't run on that search's states. The turning point of a head-on collision with that energy in the centre-of-mass frame, by interpolating each method's energies. MP2 and CCSD(T) freeze the inner shells of heavy pairs. Hartree–Fock has no correlation, so it's also tallied apart. Pairs of noble gases missed our check against 26 curves of 14 pairs, which were fitted to the scattering of fast beams between 1954 and 1974, and mostly come from one review (Leonas, Sov. Phys. Usp. 15, 266 (1973)). At the middles of those curves, from 0.4 to 78 eV, r²SCAN's closest approach is off by a mean 5.4% (the mark was 5%, the signed mean is +3.7% and the worst 13%), CCSD(T)'s by 5.4% and the ZBL formula's by 9.7%. In its changes between pairs, of a mean 0.61 Å, r²SCAN is off by 21% (the mark was a third), with the right sign in 219 of the 222 over 0.1 Å. Other pairs are unchecked."}, {"for": ["Tc"], "about": "All-electron calculations in PySCF, spin-unrestricted, with scalar relativity (spin-free X2C), Gaussian nuclei, density fitting and no spin–orbit coupling. The basis is Dyall's uncontracted all-electron triple-zeta one, to which we added even-tempered diffuse functions, and d and f functions in its gaps. It has no counterpoise correction. Of the functionals, r²SCAN is the main one, and only ωB97M-V has a term for dispersion. At each distance r²SCAN searched the spins and the numbers of filled σ, π, δ and φ orbitals, in the like double-zeta basis, with real orbitals and the symmetry C2v. It moved one electron at a time, tried the neighbouring distances' configurations and orbitals, and tried opposite spins on the two atoms. The other methods ranked up to twelve of its configurations within 2 eV of its lowest, in that basis. Its own lowest few and each of theirs were then run in the triple-zeta basis, where each method gives its lowest. They all start from r²SCAN's orbitals, so they can miss a state that it puts higher or lacks, as where Hartree–Fock would part the two spins further, or slide into another of the same symmetry. No solution's stability was tested, so one may be a saddle point, and too high. For each free atom, up to eight within 2 eV were run in every method. A d-block atom was also run from every high-spin filling of its s and d orbitals, and of their hybrids. Under about 100 eV, Hartree–Fock then made a like search of its own for the pair, and gives the lower of its two results. MP2 and CCSD(T) weren't run on that search's states. Since r²SCAN doesn't keep Tc's d⁵s², every method, with MP2 and CCSD(T), was also run under about 15 eV from the free atoms' Hartree–Fock orbitals, with Tc in that state and any spins opposed, and gives its lowest result. The turning point of a head-on collision with that energy in the centre-of-mass frame, by interpolating each method's energies. MP2 and CCSD(T) freeze the inner shells of heavy pairs. Hartree–Fock has no correlation, so it's also tallied apart. Pairs of noble gases missed our check against 26 curves of 14 pairs, which were fitted to the scattering of fast beams between 1954 and 1974, and mostly come from one review (Leonas, Sov. Phys. Usp. 15, 266 (1973)). At the middles of those curves, from 0.4 to 78 eV, r²SCAN's closest approach is off by a mean 5.4% (the mark was 5%, the signed mean is +3.7% and the worst 13%), CCSD(T)'s by 5.4% and the ZBL formula's by 9.7%. In its changes between pairs, of a mean 0.61 Å, r²SCAN is off by 21% (the mark was a third), with the right sign in 219 of the 222 over 0.1 Å. Other pairs are unchecked."}], "members": [{"member": "H", "r²SCAN": 1.02, "LDA": 1.009, "PBE0": 1.02, "ωB97M-V": 1.018, "Hartree–Fock": 1.043, "MP2": 1.019, "CCSD(T)": 1.017}, {"member": "He", "r²SCAN": 1.247, "LDA": 1.229, "PBE0": 1.247, "ωB97M-V": 1.249, "Hartree–Fock": 1.26, "MP2": 1.248, "CCSD(T)": 1.248}, {"member": "Li", "r²SCAN": 1.374, "LDA": 1.346, "PBE0": 1.374, "ωB97M-V": 1.368, "Hartree–Fock": 1.404, "MP2": 1.375, "CCSD(T)": 1.373}, {"member": "Be", "r²SCAN": 1.414, "LDA": 1.394, "PBE0": 1.419, "ωB97M-V": 1.426, "Hartree–Fock": 1.454, "MP2": 1.426, "CCSD(T)": 1.43}, {"member": "B", "r²SCAN": 1.375, "LDA": 1.349, "PBE0": 1.378, "ωB97M-V": 1.382, "Hartree–Fock": 1.434, "MP2": 1.372, "CCSD(T)": 1.382}, {"member": "C", "r²SCAN": 1.347, "LDA": 1.316, "PBE0": 1.347, "ωB97M-V": 1.351, "Hartree–Fock": 1.421, "MP2": 1.333, "CCSD(T)": 1.347}, {"member": "N", "r²SCAN": 1.362, "LDA": 1.333, "PBE0": 1.361, "ωB97M-V": 1.364, "Hartree–Fock": 1.434, "MP2": 1.356, "CCSD(T)": 1.365}, {"member": "O", "r²SCAN": 1.346, "LDA": 1.321, "PBE0": 1.346, "ωB97M-V": 1.346, "Hartree–Fock": 1.394, "MP2": 1.339, "CCSD(T)": 1.346}, {"member": "F", "r²SCAN": 1.382, "LDA": 1.361, "PBE0": 1.382, "ωB97M-V": 1.383, "Hartree–Fock": 1.409, "MP2": 1.379, "CCSD(T)": 1.383}, {"member": "Ne", "r²SCAN": 1.544, "LDA": 1.527, "PBE0": 1.546, "ωB97M-V": 1.548, "Hartree–Fock": 1.556, "MP2": 1.548, "CCSD(T)": 1.548}, {"member": "Na", "r²SCAN": 1.612, "LDA": 1.595, "PBE0": 1.618, "ωB97M-V": 1.62, "Hartree–Fock": 1.641, "MP2": 1.612, "CCSD(T)": 1.616}, {"member": "Mg", "r²SCAN": 1.651, "LDA": 1.633, "PBE0": 1.658, "ωB97M-V": 1.665, "Hartree–Fock": 1.69, "MP2": 1.657, "CCSD(T)": 1.66}, {"member": "Al", "r²SCAN": 1.622, "LDA": 1.597, "PBE0": 1.627, "ωB97M-V": 1.628, "Hartree–Fock": 1.676, "MP2": 1.629, "CCSD(T)": 1.632}, {"member": "Si", "r²SCAN": 1.591, "LDA": 1.561, "PBE0": 1.594, "ωB97M-V": 1.593, "Hartree–Fock": 1.657, "MP2": 1.585, "CCSD(T)": 1.596}, {"member": "P", "r²SCAN": 1.595, "LDA": 1.566, "PBE0": 1.595, "ωB97M-V": 1.594, "Hartree–Fock": 1.653, "MP2": 1.594, "CCSD(T)": 1.602}, {"member": "S", "r²SCAN": 1.581, "LDA": 1.555, "PBE0": 1.58, "ωB97M-V": 1.58, "Hartree–Fock": 1.626, "MP2": 1.577, "CCSD(T)": 1.585}, {"member": "Cl", "r²SCAN": 1.634, "LDA": 1.61, "PBE0": 1.634, "ωB97M-V": 1.636, "Hartree–Fock": 1.671, "MP2": 1.633, "CCSD(T)": 1.639}, {"member": "Ar", "r²SCAN": 1.783, "LDA": 1.757, "PBE0": 1.784, "ωB97M-V": 1.789, "Hartree–Fock": 1.818, "MP2": 1.786, "CCSD(T)": 1.791}, {"member": "K", "r²SCAN": 1.812, "LDA": 1.779, "PBE0": 1.816, "ωB97M-V": 1.816, "Hartree–Fock": 1.879, "MP2": 1.822, "CCSD(T)": 1.828}, {"member": "Ca", "r²SCAN": 1.79, "LDA": 1.758, "PBE0": 1.802, "ωB97M-V": 1.81, "Hartree–Fock": 1.88, "MP2": 1.814, "CCSD(T)": 1.826}, {"member": "Sc", "r²SCAN": 1.737, "LDA": 1.699, "PBE0": 1.744, "ωB97M-V": 1.753, "Hartree–Fock": 1.834, "MP2": 1.734, "CCSD(T)": 1.753}, {"member": "Ti", "r²SCAN": 1.72, "LDA": 1.677, "PBE0": 1.726, "ωB97M-V": 1.739, "Hartree–Fock": 1.819, "MP2": 1.712, "CCSD(T)": 1.732}, {"member": "V", "r²SCAN": 1.706, "LDA": 1.667, "PBE0": 1.714, "ωB97M-V": 1.719, "Hartree–Fock": 1.79, "MP2": 1.723, "CCSD(T)": 1.714}, {"member": "Cr", "r²SCAN": 1.703, "LDA": 1.668, "PBE0": 1.711, "ωB97M-V": 1.714, "Hartree–Fock": 1.772, "MP2": 1.714, "CCSD(T)": 1.707}, {"member": "Mn", "r²SCAN": 1.694, "LDA": 1.653, "PBE0": 1.708, "ωB97M-V": 1.717, "Hartree–Fock": 1.782, "MP2": 1.734, "CCSD(T)": 1.721}, {"member": "Fe", "r²SCAN": 1.66, "LDA": 1.618, "PBE0": 1.676, "ωB97M-V": 1.685, "Hartree–Fock": 1.754, "MP2": 1.676, "CCSD(T)": 1.683}, {"member": "Co", "r²SCAN": 1.64, "LDA": 1.593, "PBE0": 1.654, "ωB97M-V": 1.662, "Hartree–Fock": 1.738, "MP2": 1.579, "CCSD(T)": 1.653}, {"member": "Ni", "r²SCAN": 1.613, "LDA": 1.576, "PBE0": 1.626, "ωB97M-V": 1.632, "Hartree–Fock": 1.715, "MP2": 1.575, "CCSD(T)": 1.617}, {"member": "Cu", "r²SCAN": 1.625, "LDA": 1.603, "PBE0": 1.635, "ωB97M-V": 1.638, "Hartree–Fock": 1.669, "MP2": 1.624, "CCSD(T)": 1.631}, {"member": "Zn", "r²SCAN": 1.671, "LDA": 1.653, "PBE0": 1.68, "ωB97M-V": 1.687, "Hartree–Fock": 1.715, "MP2": 1.672, "CCSD(T)": 1.68}, {"member": "Ga", "r²SCAN": 1.666, "LDA": 1.641, "PBE0": 1.672, "ωB97M-V": 1.677, "Hartree–Fock": 1.724, "MP2": 1.663, "CCSD(T)": 1.671}, {"member": "Ge", "r²SCAN": 1.655, "LDA": 1.625, "PBE0": 1.659, "ωB97M-V": 1.662, "Hartree–Fock": 1.723, "MP2": 1.644, "CCSD(T)": 1.656}, {"member": "As", "r²SCAN": 1.67, "LDA": 1.641, "PBE0": 1.672, "ωB97M-V": 1.674, "Hartree–Fock": 1.73, "MP2": 1.665, "CCSD(T)": 1.674}, {"member": "Se", "r²SCAN": 1.668, "LDA": 1.642, "PBE0": 1.668, "ωB97M-V": 1.669, "Hartree–Fock": 1.712, "MP2": 1.66, "CCSD(T)": 1.669}, {"member": "Br", "r²SCAN": 1.733, "LDA": 1.708, "PBE0": 1.732, "ωB97M-V": 1.735, "Hartree–Fock": 1.771, "MP2": 1.734, "CCSD(T)": 1.74}, {"member": "Kr", "r²SCAN": 1.881, "LDA": 1.853, "PBE0": 1.881, "ωB97M-V": 1.886, "Hartree–Fock": 1.918, "MP2": 1.885, "CCSD(T)": 1.892}, {"member": "Rb", "r²SCAN": 1.909, "LDA": 1.877, "PBE0": 1.91, "ωB97M-V": 1.91, "Hartree–Fock": 1.974, "MP2": 1.916, "CCSD(T)": 1.923}, {"member": "Sr", "r²SCAN": 1.897, "LDA": 1.868, "PBE0": 1.903, "ωB97M-V": 1.91, "Hartree–Fock": 1.974, "MP2": 1.911, "CCSD(T)": 1.924}, {"member": "Y", "r²SCAN": 1.845, "LDA": 1.809, "PBE0": 1.845, "ωB97M-V": 1.853, "Hartree–Fock": 1.912, "MP2": 1.84, "CCSD(T)": 1.855}, {"member": "Zr", "r²SCAN": 1.824, "LDA": 1.782, "PBE0": 1.821, "ωB97M-V": 1.831, "Hartree–Fock": 1.901, "MP2": 1.816, "CCSD(T)": 1.829}, {"member": "Mo", "r²SCAN": 1.808, "LDA": 1.769, "PBE0": 1.809, "ωB97M-V": 1.813, "Hartree–Fock": 1.888, "MP2": 1.809, "CCSD(T)": 1.809}, {"member": "Tc", "r²SCAN": 1.784, "LDA": 1.744, "PBE0": 1.785, "ωB97M-V": 1.791, "Hartree–Fock": 1.875, "MP2": 1.77, "CCSD(T)": 1.792}, {"member": "Ru", "r²SCAN": 1.756, "LDA": 1.715, "PBE0": 1.76, "ωB97M-V": 1.76, "Hartree–Fock": 1.845, "MP2": 1.724, "CCSD(T)": 1.753}, {"member": "Rh", "r²SCAN": 1.73, "LDA": 1.693, "PBE0": 1.734, "ωB97M-V": 1.736, "Hartree–Fock": 1.824, "MP2": 1.699, "CCSD(T)": 1.728}, {"member": "Pd", "r²SCAN": 1.737, "LDA": 1.712, "PBE0": 1.746, "ωB97M-V": 1.757, "Hartree–Fock": 1.795, "MP2": 1.724, "CCSD(T)": 1.738}, {"member": "Ag", "r²SCAN": 1.777, "LDA": 1.751, "PBE0": 1.784, "ωB97M-V": 1.788, "Hartree–Fock": 1.82, "MP2": 1.769, "CCSD(T)": 1.78}, {"member": "In", "r²SCAN": 1.81, "LDA": 1.782, "PBE0": 1.814, "ωB97M-V": 1.818, "Hartree–Fock": 1.863, "MP2": 1.802, "CCSD(T)": 1.813}, {"member": "Sn", "r²SCAN": 1.797, "LDA": 1.764, "PBE0": 1.799, "ωB97M-V": 1.803, "Hartree–Fock": 1.861, "MP2": 1.782, "CCSD(T)": 1.796}, {"member": "Sb", "r²SCAN": 1.81, "LDA": 1.777, "PBE0": 1.81, "ωB97M-V": 1.812, "Hartree–Fock": 1.868, "MP2": 1.803, "CCSD(T)": 1.812}, {"member": "Te", "r²SCAN": 1.808, "LDA": 1.777, "PBE0": 1.805, "ωB97M-V": 1.807, "Hartree–Fock": 1.853, "MP2": 1.797, "CCSD(T)": 1.807}, {"member": "Xe", "r²SCAN": 2.0, "LDA": 1.97, "PBE0": 2.0, "ωB97M-V": 2.005, "Hartree–Fock": 2.044, "MP2": 2.005, "CCSD(T)": 2.013}, {"member": "Cs", "r²SCAN": 2.002, "LDA": 1.969, "PBE0": 2.002, "ωB97M-V": 2.004, "Hartree–Fock": 2.073, "MP2": 2.01, "CCSD(T)": 2.019}, {"member": "Ba", "r²SCAN": 1.959, "LDA": 1.932, "PBE0": 1.964, "ωB97M-V": 1.973, "Hartree–Fock": 2.043, "MP2": 1.973, "CCSD(T)": 1.986}, {"member": "La", "r²SCAN": 1.926, "LDA": 1.886, "PBE0": 1.924, "ωB97M-V": 1.928, "Hartree–Fock": 2.001, "MP2": 1.925, "CCSD(T)": 1.94}, {"member": "Lu", "r²SCAN": 1.841, "LDA": 1.81, "PBE0": 1.847, "ωB97M-V": 1.853, "Hartree–Fock": 1.91, "MP2": 1.832, "CCSD(T)": 1.849}, {"member": "Hf", "r²SCAN": 1.824, "LDA": 1.784, "PBE0": 1.824, "ωB97M-V": 1.828, "Hartree–Fock": 1.905, "MP2": 1.803, "CCSD(T)": 1.823}, {"member": "Ta", "r²SCAN": 1.817, "LDA": 1.781, "PBE0": 1.822, "ωB97M-V": 1.831, "Hartree–Fock": 1.898, "MP2": 1.805, "CCSD(T)": 1.822}, {"member": "W", "r²SCAN": 1.82, "LDA": 1.784, "PBE0": 1.824, "ωB97M-V": 1.828, "Hartree–Fock": 1.898, "MP2": 1.816, "CCSD(T)": 1.821}, {"member": "Re", "r²SCAN": 1.814, "LDA": 1.777, "PBE0": 1.819, "ωB97M-V": 1.829, "Hartree–Fock": 1.902, "MP2": 1.835, "CCSD(T)": 1.831}, {"member": "Os", "r²SCAN": 1.787, "LDA": 1.753, "PBE0": 1.793, "ωB97M-V": 1.803, "Hartree–Fock": 1.875, "MP2": 1.794, "CCSD(T)": 1.8}, {"member": "Ir", "r²SCAN": 1.767, "LDA": 1.73, "PBE0": 1.77, "ωB97M-V": 1.777, "Hartree–Fock": 1.849, "MP2": 1.746, "CCSD(T)": 1.77}, {"member": "Pt", "r²SCAN": 1.751, "LDA": 1.724, "PBE0": 1.757, "ωB97M-V": 1.764, "Hartree–Fock": 1.822, "MP2": 1.737, "CCSD(T)": 1.753}, {"member": "Au", "r²SCAN": 1.796, "LDA": 1.773, "PBE0": 1.803, "ωB97M-V": 1.809, "Hartree–Fock": 1.851, "MP2": 1.789, "CCSD(T)": 1.801}, {"member": "Hg", "r²SCAN": 1.864, "LDA": 1.842, "PBE0": 1.869, "ωB97M-V": 1.874, "Hartree–Fock": 1.903, "MP2": 1.857, "CCSD(T)": 1.87}, {"member": "Tl", "r²SCAN": 1.861, "LDA": 1.832, "PBE0": 1.864, "ωB97M-V": 1.867, "Hartree–Fock": 1.912, "MP2": 1.85, "CCSD(T)": 1.863}, {"member": "Bi", "r²SCAN": 1.868, "LDA": 1.832, "PBE0": 1.865, "ωB97M-V": 1.867, "Hartree–Fock": 1.925, "MP2": 1.857, "CCSD(T)": 1.867}], "agreement": {"margin": 0.005, "all methods but Hartree–Fock": {"on_each_member's_sign": {"agree": 66, "disagree": 0}, "on_each_pair's_order": {"agree": 1996, "disagree": 50, "too_close_to_tell": 99}}, "all methods": {"on_each_member's_sign": {"agree": 66, "disagree": 0}, "on_each_pair's_order": {"agree": 1936, "disagree": 109, "too_close_to_tell": 100}}, "LDA against r²SCAN": {"on_each_member's_sign": {"agree": 66, "disagree": 0}, "on_each_pair's_order": {"agree": 2066, "disagree": 4, "too_close_to_tell": 75}, "mean_difference": -0.0303, "mean_absolute_difference_as_percent_of_the_mean_size": 1.8, "mean_absolute_difference_in_changes_between_members_as_percent_of_their_mean_size": 4.3}, "PBE0 against r²SCAN": {"on_each_member's_sign": {"agree": 66, "disagree": 0}, "on_each_pair's_order": {"agree": 2075, "disagree": 1, "too_close_to_tell": 69}, "mean_difference": 0.00371, "mean_absolute_difference_as_percent_of_the_mean_size": 0.2, "mean_absolute_difference_in_changes_between_members_as_percent_of_their_mean_size": 2.4}, "ωB97M-V against r²SCAN": {"on_each_member's_sign": {"agree": 66, "disagree": 0}, "on_each_pair's_order": {"agree": 2061, "disagree": 4, "too_close_to_tell": 80}, "mean_difference": 0.00805, "mean_absolute_difference_as_percent_of_the_mean_size": 0.5, "mean_absolute_difference_in_changes_between_members_as_percent_of_their_mean_size": 3.9}, "MP2 against r²SCAN": {"on_each_member's_sign": {"agree": 66, "disagree": 0}, "on_each_pair's_order": {"agree": 2027, "disagree": 38, "too_close_to_tell": 80}, "mean_difference": -0.00332, "mean_absolute_difference_as_percent_of_the_mean_size": 0.6, "mean_absolute_difference_in_changes_between_members_as_percent_of_their_mean_size": 7.7}, "CCSD(T) against r²SCAN": {"on_each_member's_sign": {"agree": 66, "disagree": 0}, "on_each_pair's_order": {"agree": 2062, "disagree": 14, "too_close_to_tell": 69}, "mean_difference": 0.00729, "mean_absolute_difference_as_percent_of_the_mean_size": 0.5, "mean_absolute_difference_in_changes_between_members_as_percent_of_their_mean_size": 4.3}, "Hartree–Fock against r²SCAN": {"on_each_member's_sign": {"agree": 66, "disagree": 0}, "on_each_pair's_order": {"agree": 2001, "disagree": 56, "too_close_to_tell": 88}, "mean_difference": 0.0624, "mean_absolute_difference_as_percent_of_the_mean_size": 3.7, "mean_absolute_difference_in_changes_between_members_as_percent_of_their_mean_size": 13.0}}}, {"quantity": "the closest approach at 100 eV, in Å", "methods_and_checks": [{"for": ["H", "He", "Li", "Be", "B", "C", "N", "O", "F", "Ne", "Na", "Mg", "Al", "Si", "P", "S", "Cl", "Ar", "K", "Ca", "Sc", "Ti", "V", "Cr", "Mn", "Fe", "Co", "Ni", "Cu", "Zn", "Ga", "Ge", "As", "Se", "Br", "Kr", "Rb", "Sr", "Y", "Zr", "Mo", "Ru", "Rh", "Pd", "Ag", "In", "Sn", "Sb", "Te", "Xe", "Cs", "Ba", "La", "Lu", "Hf", "Ta", "W", "Re", "Os", "Ir", "Pt", "Au", "Hg", "Tl", "Bi"], "about": "All-electron calculations in PySCF, spin-unrestricted, with scalar relativity (spin-free X2C), Gaussian nuclei, density fitting and no spin–orbit coupling. The basis is Dyall's uncontracted all-electron triple-zeta one, to which we added even-tempered diffuse functions, and d and f functions in its gaps. It has no counterpoise correction. Of the functionals, r²SCAN is the main one, and only ωB97M-V has a term for dispersion. At each distance r²SCAN searched the spins and the numbers of filled σ, π, δ and φ orbitals, in the like double-zeta basis, with real orbitals and the symmetry C2v. It moved one electron at a time, tried the neighbouring distances' configurations and orbitals, and tried opposite spins on the two atoms. The other methods ranked up to twelve of its configurations within 2 eV of its lowest, in that basis. Its own lowest few and each of theirs were then run in the triple-zeta basis, where each method gives its lowest. They all start from r²SCAN's orbitals, so they can miss a state that it puts higher or lacks, as where Hartree–Fock would part the two spins further, or slide into another of the same symmetry. No solution's stability was tested, so one may be a saddle point, and too high. For each free atom, up to eight within 2 eV were run in every method. A d-block atom was also run from every high-spin filling of its s and d orbitals, and of their hybrids. Under about 100 eV, Hartree–Fock then made a like search of its own for the pair, and gives the lower of its two results. MP2 and CCSD(T) weren't run on that search's states. The turning point of a head-on collision with that energy in the centre-of-mass frame, by interpolating each method's energies. MP2 and CCSD(T) freeze the inner shells of heavy pairs. Hartree–Fock has no correlation, so it's also tallied apart. Pairs of noble gases missed our check against 26 curves of 14 pairs, which were fitted to the scattering of fast beams between 1954 and 1974, and mostly come from one review (Leonas, Sov. Phys. Usp. 15, 266 (1973)). At the middles of those curves, from 0.4 to 78 eV, r²SCAN's closest approach is off by a mean 5.4% (the mark was 5%, the signed mean is +3.7% and the worst 13%), CCSD(T)'s by 5.4% and the ZBL formula's by 9.7%. In its changes between pairs, of a mean 0.61 Å, r²SCAN is off by 21% (the mark was a third), with the right sign in 219 of the 222 over 0.1 Å. Other pairs are unchecked."}, {"for": ["Tc"], "about": "All-electron calculations in PySCF, spin-unrestricted, with scalar relativity (spin-free X2C), Gaussian nuclei, density fitting and no spin–orbit coupling. The basis is Dyall's uncontracted all-electron triple-zeta one, to which we added even-tempered diffuse functions, and d and f functions in its gaps. It has no counterpoise correction. Of the functionals, r²SCAN is the main one, and only ωB97M-V has a term for dispersion. At each distance r²SCAN searched the spins and the numbers of filled σ, π, δ and φ orbitals, in the like double-zeta basis, with real orbitals and the symmetry C2v. It moved one electron at a time, tried the neighbouring distances' configurations and orbitals, and tried opposite spins on the two atoms. The other methods ranked up to twelve of its configurations within 2 eV of its lowest, in that basis. Its own lowest few and each of theirs were then run in the triple-zeta basis, where each method gives its lowest. They all start from r²SCAN's orbitals, so they can miss a state that it puts higher or lacks, as where Hartree–Fock would part the two spins further, or slide into another of the same symmetry. No solution's stability was tested, so one may be a saddle point, and too high. For each free atom, up to eight within 2 eV were run in every method. A d-block atom was also run from every high-spin filling of its s and d orbitals, and of their hybrids. Under about 100 eV, Hartree–Fock then made a like search of its own for the pair, and gives the lower of its two results. MP2 and CCSD(T) weren't run on that search's states. Since r²SCAN doesn't keep Tc's d⁵s², every method, with MP2 and CCSD(T), was also run under about 15 eV from the free atoms' Hartree–Fock orbitals, with Tc in that state and any spins opposed, and gives its lowest result. The turning point of a head-on collision with that energy in the centre-of-mass frame, by interpolating each method's energies. MP2 and CCSD(T) freeze the inner shells of heavy pairs. Hartree–Fock has no correlation, so it's also tallied apart. Pairs of noble gases missed our check against 26 curves of 14 pairs, which were fitted to the scattering of fast beams between 1954 and 1974, and mostly come from one review (Leonas, Sov. Phys. Usp. 15, 266 (1973)). At the middles of those curves, from 0.4 to 78 eV, r²SCAN's closest approach is off by a mean 5.4% (the mark was 5%, the signed mean is +3.7% and the worst 13%), CCSD(T)'s by 5.4% and the ZBL formula's by 9.7%. In its changes between pairs, of a mean 0.61 Å, r²SCAN is off by 21% (the mark was a third), with the right sign in 219 of the 222 over 0.1 Å. Other pairs are unchecked."}], "members": [{"member": "H", "r²SCAN": 0.567, "LDA": 0.566, "PBE0": 0.567, "ωB97M-V": 0.567, "Hartree–Fock": 0.568, "MP2": 0.567, "CCSD(T)": 0.567}, {"member": "He", "r²SCAN": 0.709, "LDA": 0.706, "PBE0": 0.709, "ωB97M-V": 0.71, "Hartree–Fock": 0.712, "MP2": 0.709, "CCSD(T)": 0.709}, {"member": "Li", "r²SCAN": 0.8, "LDA": 0.795, "PBE0": 0.8, "ωB97M-V": 0.8, "Hartree–Fock": 0.806, "MP2": 0.8, "CCSD(T)": 0.8}, {"member": "Be", "r²SCAN": 0.849, "LDA": 0.845, "PBE0": 0.849, "ωB97M-V": 0.85, "Hartree–Fock": 0.854, "MP2": 0.851, "CCSD(T)": 0.852}, {"member": "B", "r²SCAN": 0.874, "LDA": 0.869, "PBE0": 0.874, "ωB97M-V": 0.874, "Hartree–Fock": 0.88, "MP2": 0.874, "CCSD(T)": 0.876}, {"member": "C", "r²SCAN": 0.895, "LDA": 0.888, "PBE0": 0.894, "ωB97M-V": 0.894, "Hartree–Fock": 0.902, "MP2": 0.894, "CCSD(T)": 0.895}, {"member": "N", "r²SCAN": 0.927, "LDA": 0.92, "PBE0": 0.926, "ωB97M-V": 0.927, "Hartree–Fock": 0.937, "MP2": 0.927, "CCSD(T)": 0.928}, {"member": "O", "r²SCAN": 0.95, "LDA": 0.943, "PBE0": 0.949, "ωB97M-V": 0.951, "Hartree–Fock": 0.958, "MP2": 0.95, "CCSD(T)": 0.952}, {"member": "F", "r²SCAN": 0.977, "LDA": 0.971, "PBE0": 0.976, "ωB97M-V": 0.978, "Hartree–Fock": 0.983, "MP2": 0.977, "CCSD(T)": 0.978}, {"member": "Ne", "r²SCAN": 1.02, "LDA": 1.014, "PBE0": 1.019, "ωB97M-V": 1.02, "Hartree–Fock": 1.024, "MP2": 1.02, "CCSD(T)": 1.021}, {"member": "Na", "r²SCAN": 1.043, "LDA": 1.037, "PBE0": 1.042, "ωB97M-V": 1.043, "Hartree–Fock": 1.047, "MP2": 1.043, "CCSD(T)": 1.043}, {"member": "Mg", "r²SCAN": 1.06, "LDA": 1.055, "PBE0": 1.06, "ωB97M-V": 1.061, "Hartree–Fock": 1.065, "MP2": 1.061, "CCSD(T)": 1.061}, {"member": "Al", "r²SCAN": 1.068, "LDA": 1.062, "PBE0": 1.068, "ωB97M-V": 1.068, "Hartree–Fock": 1.074, "MP2": 1.07, "CCSD(T)": 1.07}, {"member": "Si", "r²SCAN": 1.072, "LDA": 1.066, "PBE0": 1.072, "ωB97M-V": 1.072, "Hartree–Fock": 1.08, "MP2": 1.072, "CCSD(T)": 1.074}, {"member": "P", "r²SCAN": 1.087, "LDA": 1.081, "PBE0": 1.087, "ωB97M-V": 1.087, "Hartree–Fock": 1.095, "MP2": 1.088, "CCSD(T)": 1.089}, {"member": "S", "r²SCAN": 1.102, "LDA": 1.094, "PBE0": 1.101, "ωB97M-V": 1.101, "Hartree–Fock": 1.11, "MP2": 1.101, "CCSD(T)": 1.103}, {"member": "Cl", "r²SCAN": 1.125, "LDA": 1.117, "PBE0": 1.124, "ωB97M-V": 1.125, "Hartree–Fock": 1.133, "MP2": 1.124, "CCSD(T)": 1.126}, {"member": "Ar", "r²SCAN": 1.156, "LDA": 1.148, "PBE0": 1.155, "ωB97M-V": 1.157, "Hartree–Fock": 1.164, "MP2": 1.156, "CCSD(T)": 1.158}, {"member": "K", "r²SCAN": 1.166, "LDA": 1.158, "PBE0": 1.166, "ωB97M-V": 1.168, "Hartree–Fock": 1.179, "MP2": 1.167, "CCSD(T)": 1.169}, {"member": "Ca", "r²SCAN": 1.169, "LDA": 1.162, "PBE0": 1.17, "ωB97M-V": 1.172, "Hartree–Fock": 1.184, "MP2": 1.171, "CCSD(T)": 1.174}, {"member": "Sc", "r²SCAN": 1.165, "LDA": 1.157, "PBE0": 1.165, "ωB97M-V": 1.167, "Hartree–Fock": 1.18, "MP2": 1.166, "CCSD(T)": 1.169}, {"member": "Ti", "r²SCAN": 1.162, "LDA": 1.152, "PBE0": 1.161, "ωB97M-V": 1.163, "Hartree–Fock": 1.177, "MP2": 1.16, "CCSD(T)": 1.164}, {"member": "V", "r²SCAN": 1.161, "LDA": 1.151, "PBE0": 1.16, "ωB97M-V": 1.161, "Hartree–Fock": 1.175, "MP2": 1.157, "CCSD(T)": 1.162}, {"member": "Cr", "r²SCAN": 1.162, "LDA": 1.152, "PBE0": 1.162, "ωB97M-V": 1.162, "Hartree–Fock": 1.176, "MP2": 1.158, "CCSD(T)": 1.163}, {"member": "Mn", "r²SCAN": 1.158, "LDA": 1.148, "PBE0": 1.159, "ωB97M-V": 1.161, "Hartree–Fock": 1.178, "MP2": 1.162, "CCSD(T)": 1.164}, {"member": "Fe", "r²SCAN": 1.15, "LDA": 1.141, "PBE0": 1.152, "ωB97M-V": 1.153, "Hartree–Fock": 1.169, "MP2": 1.151, "CCSD(T)": 1.155}, {"member": "Co", "r²SCAN": 1.144, "LDA": 1.137, "PBE0": 1.145, "ωB97M-V": 1.147, "Hartree–Fock": 1.162, "MP2": 1.144, "CCSD(T)": 1.148}, {"member": "Ni", "r²SCAN": 1.141, "LDA": 1.135, "PBE0": 1.143, "ωB97M-V": 1.144, "Hartree–Fock": 1.156, "MP2": 1.141, "CCSD(T)": 1.144}, {"member": "Cu", "r²SCAN": 1.147, "LDA": 1.143, "PBE0": 1.148, "ωB97M-V": 1.15, "Hartree–Fock": 1.154, "MP2": 1.147, "CCSD(T)": 1.149}, {"member": "Zn", "r²SCAN": 1.159, "LDA": 1.155, "PBE0": 1.16, "ωB97M-V": 1.161, "Hartree–Fock": 1.165, "MP2": 1.159, "CCSD(T)": 1.16}, {"member": "Ga", "r²SCAN": 1.163, "LDA": 1.158, "PBE0": 1.163, "ωB97M-V": 1.164, "Hartree–Fock": 1.17, "MP2": 1.162, "CCSD(T)": 1.164}, {"member": "Ge", "r²SCAN": 1.166, "LDA": 1.16, "PBE0": 1.167, "ωB97M-V": 1.167, "Hartree–Fock": 1.174, "MP2": 1.165, "CCSD(T)": 1.167}, {"member": "As", "r²SCAN": 1.181, "LDA": 1.174, "PBE0": 1.181, "ωB97M-V": 1.182, "Hartree–Fock": 1.189, "MP2": 1.179, "CCSD(T)": 1.181}, {"member": "Se", "r²SCAN": 1.194, "LDA": 1.187, "PBE0": 1.194, "ωB97M-V": 1.194, "Hartree–Fock": 1.202, "MP2": 1.192, "CCSD(T)": 1.194}, {"member": "Br", "r²SCAN": 1.216, "LDA": 1.209, "PBE0": 1.215, "ωB97M-V": 1.216, "Hartree–Fock": 1.223, "MP2": 1.216, "CCSD(T)": 1.217}, {"member": "Kr", "r²SCAN": 1.245, "LDA": 1.238, "PBE0": 1.244, "ωB97M-V": 1.245, "Hartree–Fock": 1.252, "MP2": 1.245, "CCSD(T)": 1.246}, {"member": "Rb", "r²SCAN": 1.256, "LDA": 1.249, "PBE0": 1.255, "ωB97M-V": 1.256, "Hartree–Fock": 1.266, "MP2": 1.256, "CCSD(T)": 1.258}, {"member": "Sr", "r²SCAN": 1.261, "LDA": 1.254, "PBE0": 1.261, "ωB97M-V": 1.262, "Hartree–Fock": 1.272, "MP2": 1.262, "CCSD(T)": 1.264}, {"member": "Y", "r²SCAN": 1.261, "LDA": 1.254, "PBE0": 1.26, "ωB97M-V": 1.262, "Hartree–Fock": 1.272, "MP2": 1.261, "CCSD(T)": 1.264}, {"member": "Zr", "r²SCAN": 1.26, "LDA": 1.251, "PBE0": 1.258, "ωB97M-V": 1.26, "Hartree–Fock": 1.271, "MP2": 1.258, "CCSD(T)": 1.262}, {"member": "Mo", "r²SCAN": 1.262, "LDA": 1.251, "PBE0": 1.26, "ωB97M-V": 1.26, "Hartree–Fock": 1.277, "MP2": 1.258, "CCSD(T)": 1.261}, {"member": "Tc", "r²SCAN": 1.258, "LDA": 1.248, "PBE0": 1.257, "ωB97M-V": 1.258, "Hartree–Fock": 1.275, "MP2": 1.256, "CCSD(T)": 1.26}, {"member": "Ru", "r²SCAN": 1.259, "LDA": 1.249, "PBE0": 1.259, "ωB97M-V": 1.259, "Hartree–Fock": 1.273, "MP2": 1.254, "CCSD(T)": 1.259}, {"member": "Rh", "r²SCAN": 1.261, "LDA": 1.253, "PBE0": 1.261, "ωB97M-V": 1.263, "Hartree–Fock": 1.273, "MP2": 1.259, "CCSD(T)": 1.263}, {"member": "Pd", "r²SCAN": 1.267, "LDA": 1.261, "PBE0": 1.268, "ωB97M-V": 1.27, "Hartree–Fock": 1.277, "MP2": 1.268, "CCSD(T)": 1.27}, {"member": "Ag", "r²SCAN": 1.277, "LDA": 1.271, "PBE0": 1.278, "ωB97M-V": 1.279, "Hartree–Fock": 1.286, "MP2": 1.277, "CCSD(T)": 1.279}, {"member": "In", "r²SCAN": 1.286, "LDA": 1.28, "PBE0": 1.286, "ωB97M-V": 1.287, "Hartree–Fock": 1.295, "MP2": 1.285, "CCSD(T)": 1.288}, {"member": "Sn", "r²SCAN": 1.285, "LDA": 1.278, "PBE0": 1.285, "ωB97M-V": 1.286, "Hartree–Fock": 1.294, "MP2": 1.283, "CCSD(T)": 1.286}, {"member": "Sb", "r²SCAN": 1.294, "LDA": 1.286, "PBE0": 1.294, "ωB97M-V": 1.295, "Hartree–Fock": 1.304, "MP2": 1.293, "CCSD(T)": 1.295}, {"member": "Te", "r²SCAN": 1.302, "LDA": 1.294, "PBE0": 1.301, "ωB97M-V": 1.302, "Hartree–Fock": 1.311, "MP2": 1.3, "CCSD(T)": 1.302}, {"member": "Xe", "r²SCAN": 1.339, "LDA": 1.331, "PBE0": 1.338, "ωB97M-V": 1.34, "Hartree–Fock": 1.348, "MP2": 1.341, "CCSD(T)": 1.342}, {"member": "Cs", "r²SCAN": 1.343, "LDA": 1.335, "PBE0": 1.342, "ωB97M-V": 1.344, "Hartree–Fock": 1.355, "MP2": 1.345, "CCSD(T)": 1.347}, {"member": "Ba", "r²SCAN": 1.339, "LDA": 1.331, "PBE0": 1.339, "ωB97M-V": 1.341, "Hartree–Fock": 1.353, "MP2": 1.343, "CCSD(T)": 1.345}, {"member": "La", "r²SCAN": 1.332, "LDA": 1.323, "PBE0": 1.332, "ωB97M-V": 1.334, "Hartree–Fock": 1.35, "MP2": 1.337, "CCSD(T)": 1.34}, {"member": "Lu", "r²SCAN": 1.281, "LDA": 1.274, "PBE0": 1.281, "ωB97M-V": 1.283, "Hartree–Fock": 1.291, "MP2": 1.279, "CCSD(T)": 1.283}, {"member": "Hf", "r²SCAN": 1.285, "LDA": 1.278, "PBE0": 1.286, "ωB97M-V": 1.287, "Hartree–Fock": 1.295, "MP2": 1.283, "CCSD(T)": 1.287}, {"member": "Ta", "r²SCAN": 1.287, "LDA": 1.28, "PBE0": 1.288, "ωB97M-V": 1.29, "Hartree–Fock": 1.299, "MP2": 1.285, "CCSD(T)": 1.29}, {"member": "W", "r²SCAN": 1.294, "LDA": 1.285, "PBE0": 1.293, "ωB97M-V": 1.294, "Hartree–Fock": 1.308, "MP2": 1.291, "CCSD(T)": 1.294}, {"member": "Re", "r²SCAN": 1.296, "LDA": 1.287, "PBE0": 1.296, "ωB97M-V": 1.297, "Hartree–Fock": 1.312, "MP2": 1.299, "CCSD(T)": 1.301}, {"member": "Os", "r²SCAN": 1.295, "LDA": 1.286, "PBE0": 1.295, "ωB97M-V": 1.297, "Hartree–Fock": 1.311, "MP2": 1.296, "CCSD(T)": 1.299}, {"member": "Ir", "r²SCAN": 1.301, "LDA": 1.292, "PBE0": 1.301, "ωB97M-V": 1.302, "Hartree–Fock": 1.315, "MP2": 1.3, "CCSD(T)": 1.304}, {"member": "Pt", "r²SCAN": 1.308, "LDA": 1.301, "PBE0": 1.308, "ωB97M-V": 1.31, "Hartree–Fock": 1.32, "MP2": 1.308, "CCSD(T)": 1.311}, {"member": "Au", "r²SCAN": 1.321, "LDA": 1.315, "PBE0": 1.322, "ωB97M-V": 1.324, "Hartree–Fock": 1.331, "MP2": 1.322, "CCSD(T)": 1.324}, {"member": "Hg", "r²SCAN": 1.336, "LDA": 1.33, "PBE0": 1.336, "ωB97M-V": 1.337, "Hartree–Fock": 1.343, "MP2": 1.336, "CCSD(T)": 1.338}, {"member": "Tl", "r²SCAN": 1.337, "LDA": 1.33, "PBE0": 1.337, "ωB97M-V": 1.338, "Hartree–Fock": 1.346, "MP2": 1.336, "CCSD(T)": 1.339}, {"member": "Bi", "r²SCAN": 1.347, "LDA": 1.339, "PBE0": 1.346, "ωB97M-V": 1.347, "Hartree–Fock": 1.357, "MP2": 1.346, "CCSD(T)": 1.348}], "agreement": {"margin": 0.005, "all methods but Hartree–Fock": {"on_each_member's_sign": {"agree": 66, "disagree": 0}, "on_each_pair's_order": {"agree": 2020, "disagree": 0, "too_close_to_tell": 125}}, "all methods": {"on_each_member's_sign": {"agree": 66, "disagree": 0}, "on_each_pair's_order": {"agree": 2007, "disagree": 6, "too_close_to_tell": 132}}, "LDA against r²SCAN": {"on_each_member's_sign": {"agree": 66, "disagree": 0}, "on_each_pair's_order": {"agree": 2034, "disagree": 0, "too_close_to_tell": 111}, "mean_difference": -0.00712, "mean_absolute_difference_as_percent_of_the_mean_size": 0.6, "mean_absolute_difference_in_changes_between_members_as_percent_of_their_mean_size": 1.2}, "PBE0 against r²SCAN": {"on_each_member's_sign": {"agree": 66, "disagree": 0}, "on_each_pair's_order": {"agree": 2041, "disagree": 0, "too_close_to_tell": 104}, "mean_difference": -0.000152, "mean_absolute_difference_as_percent_of_the_mean_size": 0.1, "mean_absolute_difference_in_changes_between_members_as_percent_of_their_mean_size": 0.5}, "ωB97M-V against r²SCAN": {"on_each_member's_sign": {"agree": 66, "disagree": 0}, "on_each_pair's_order": {"agree": 2040, "disagree": 0, "too_close_to_tell": 105}, "mean_difference": 0.001, "mean_absolute_difference_as_percent_of_the_mean_size": 0.1, "mean_absolute_difference_in_changes_between_members_as_percent_of_their_mean_size": 0.7}, "MP2 against r²SCAN": {"on_each_member's_sign": {"agree": 66, "disagree": 0}, "on_each_pair's_order": {"agree": 2035, "disagree": 0, "too_close_to_tell": 110}, "mean_difference": -0.000258, "mean_absolute_difference_as_percent_of_the_mean_size": 0.1, "mean_absolute_difference_in_changes_between_members_as_percent_of_their_mean_size": 1.2}, "CCSD(T) against r²SCAN": {"on_each_member's_sign": {"agree": 66, "disagree": 0}, "on_each_pair's_order": {"agree": 2032, "disagree": 0, "too_close_to_tell": 113}, "mean_difference": 0.00205, "mean_absolute_difference_as_percent_of_the_mean_size": 0.2, "mean_absolute_difference_in_changes_between_members_as_percent_of_their_mean_size": 1.1}, "Hartree–Fock against r²SCAN": {"on_each_member's_sign": {"agree": 66, "disagree": 0}, "on_each_pair's_order": {"agree": 2022, "disagree": 0, "too_close_to_tell": 123}, "mean_difference": 0.0103, "mean_absolute_difference_as_percent_of_the_mean_size": 0.9, "mean_absolute_difference_in_changes_between_members_as_percent_of_their_mean_size": 2.8}}}, {"quantity": "the closest approach at 100 eV less the ZBL formula's, in % of that", "methods_and_checks": [{"for": ["H", "He", "Li", "Be", "B", "C", "N", "O", "F", "Ne", "Na", "Mg", "Al", "Si", "P", "S", "Cl", "Ar", "K", "Ca", "Sc", "Ti", "V", "Cr", "Mn", "Fe", "Co", "Ni", "Cu", "Zn", "Ga", "Ge", "As", "Se", "Br", "Kr", "Rb", "Sr", "Y", "Zr", "Mo", "Ru", "Rh", "Pd", "Ag", "In", "Sn", "Sb", "Te", "Xe", "Cs", "Ba", "La", "Lu", "Hf", "Ta", "W", "Re", "Os", "Ir", "Pt", "Au", "Hg", "Tl", "Bi"], "about": "All-electron calculations in PySCF, spin-unrestricted, with scalar relativity (spin-free X2C), Gaussian nuclei, density fitting and no spin–orbit coupling. The basis is Dyall's uncontracted all-electron triple-zeta one, to which we added even-tempered diffuse functions, and d and f functions in its gaps. It has no counterpoise correction. Of the functionals, r²SCAN is the main one, and only ωB97M-V has a term for dispersion. At each distance r²SCAN searched the spins and the numbers of filled σ, π, δ and φ orbitals, in the like double-zeta basis, with real orbitals and the symmetry C2v. It moved one electron at a time, tried the neighbouring distances' configurations and orbitals, and tried opposite spins on the two atoms. The other methods ranked up to twelve of its configurations within 2 eV of its lowest, in that basis. Its own lowest few and each of theirs were then run in the triple-zeta basis, where each method gives its lowest. They all start from r²SCAN's orbitals, so they can miss a state that it puts higher or lacks, as where Hartree–Fock would part the two spins further, or slide into another of the same symmetry. No solution's stability was tested, so one may be a saddle point, and too high. For each free atom, up to eight within 2 eV were run in every method. A d-block atom was also run from every high-spin filling of its s and d orbitals, and of their hybrids. Under about 100 eV, Hartree–Fock then made a like search of its own for the pair, and gives the lower of its two results. MP2 and CCSD(T) weren't run on that search's states. The turning point of a head-on collision with that energy in the centre-of-mass frame, by interpolating each method's energies. MP2 and CCSD(T) freeze the inner shells of heavy pairs. Hartree–Fock has no correlation, so it's also tallied apart. Pairs of noble gases missed our check against 26 curves of 14 pairs, which were fitted to the scattering of fast beams between 1954 and 1974, and mostly come from one review (Leonas, Sov. Phys. Usp. 15, 266 (1973)). At the middles of those curves, from 0.4 to 78 eV, r²SCAN's closest approach is off by a mean 5.4% (the mark was 5%, the signed mean is +3.7% and the worst 13%), CCSD(T)'s by 5.4% and the ZBL formula's by 9.7%. In its changes between pairs, of a mean 0.61 Å, r²SCAN is off by 21% (the mark was a third), with the right sign in 219 of the 222 over 0.1 Å. Other pairs are unchecked."}, {"for": ["Tc"], "about": "All-electron calculations in PySCF, spin-unrestricted, with scalar relativity (spin-free X2C), Gaussian nuclei, density fitting and no spin–orbit coupling. The basis is Dyall's uncontracted all-electron triple-zeta one, to which we added even-tempered diffuse functions, and d and f functions in its gaps. It has no counterpoise correction. Of the functionals, r²SCAN is the main one, and only ωB97M-V has a term for dispersion. At each distance r²SCAN searched the spins and the numbers of filled σ, π, δ and φ orbitals, in the like double-zeta basis, with real orbitals and the symmetry C2v. It moved one electron at a time, tried the neighbouring distances' configurations and orbitals, and tried opposite spins on the two atoms. The other methods ranked up to twelve of its configurations within 2 eV of its lowest, in that basis. Its own lowest few and each of theirs were then run in the triple-zeta basis, where each method gives its lowest. They all start from r²SCAN's orbitals, so they can miss a state that it puts higher or lacks, as where Hartree–Fock would part the two spins further, or slide into another of the same symmetry. No solution's stability was tested, so one may be a saddle point, and too high. For each free atom, up to eight within 2 eV were run in every method. A d-block atom was also run from every high-spin filling of its s and d orbitals, and of their hybrids. Under about 100 eV, Hartree–Fock then made a like search of its own for the pair, and gives the lower of its two results. MP2 and CCSD(T) weren't run on that search's states. Since r²SCAN doesn't keep Tc's d⁵s², every method, with MP2 and CCSD(T), was also run under about 15 eV from the free atoms' Hartree–Fock orbitals, with Tc in that state and any spins opposed, and gives its lowest result. The turning point of a head-on collision with that energy in the centre-of-mass frame, by interpolating each method's energies. MP2 and CCSD(T) freeze the inner shells of heavy pairs. Hartree–Fock has no correlation, so it's also tallied apart. Pairs of noble gases missed our check against 26 curves of 14 pairs, which were fitted to the scattering of fast beams between 1954 and 1974, and mostly come from one review (Leonas, Sov. Phys. Usp. 15, 266 (1973)). At the middles of those curves, from 0.4 to 78 eV, r²SCAN's closest approach is off by a mean 5.4% (the mark was 5%, the signed mean is +3.7% and the worst 13%), CCSD(T)'s by 5.4% and the ZBL formula's by 9.7%. In its changes between pairs, of a mean 0.61 Å, r²SCAN is off by 21% (the mark was a third), with the right sign in 219 of the 222 over 0.1 Å. Other pairs are unchecked."}], "members": [{"member": "H", "r²SCAN": -8.8, "LDA": -8.9, "PBE0": -8.7, "ωB97M-V": -8.7, "Hartree–Fock": -8.6, "MP2": -8.8, "CCSD(T)": -8.8}, {"member": "He", "r²SCAN": -5.2, "LDA": -5.7, "PBE0": -5.3, "ωB97M-V": -5.2, "Hartree–Fock": -4.8, "MP2": -5.3, "CCSD(T)": -5.2}, {"member": "Li", "r²SCAN": -3.0, "LDA": -3.6, "PBE0": -3.0, "ωB97M-V": -3.0, "Hartree–Fock": -2.3, "MP2": -3.0, "CCSD(T)": -2.9}, {"member": "Be", "r²SCAN": -3.3, "LDA": -3.8, "PBE0": -3.3, "ωB97M-V": -3.3, "Hartree–Fock": -2.8, "MP2": -3.1, "CCSD(T)": -3.1}, {"member": "B", "r²SCAN": -5.0, "LDA": -5.6, "PBE0": -5.1, "ωB97M-V": -5.0, "Hartree–Fock": -4.4, "MP2": -5.0, "CCSD(T)": -4.9}, {"member": "C", "r²SCAN": -6.3, "LDA": -6.9, "PBE0": -6.3, "ωB97M-V": -6.3, "Hartree–Fock": -5.5, "MP2": -6.4, "CCSD(T)": -6.2}, {"member": "N", "r²SCAN": -5.7, "LDA": -6.4, "PBE0": -5.8, "ωB97M-V": -5.7, "Hartree–Fock": -4.7, "MP2": -5.7, "CCSD(T)": -5.6}, {"member": "O", "r²SCAN": -5.7, "LDA": -6.4, "PBE0": -5.8, "ωB97M-V": -5.6, "Hartree–Fock": -4.9, "MP2": -5.7, "CCSD(T)": -5.6}, {"member": "F", "r²SCAN": -5.1, "LDA": -5.7, "PBE0": -5.2, "ωB97M-V": -5.0, "Hartree–Fock": -4.5, "MP2": -5.1, "CCSD(T)": -5.0}, {"member": "Ne", "r²SCAN": -2.7, "LDA": -3.3, "PBE0": -2.8, "ωB97M-V": -2.7, "Hartree–Fock": -2.3, "MP2": -2.7, "CCSD(T)": -2.6}, {"member": "Na", "r²SCAN": -2.1, "LDA": -2.7, "PBE0": -2.2, "ωB97M-V": -2.1, "Hartree–Fock": -1.7, "MP2": -2.1, "CCSD(T)": -2.1}, {"member": "Mg", "r²SCAN": -1.9, "LDA": -2.4, "PBE0": -1.9, "ωB97M-V": -1.8, "Hartree–Fock": -1.5, "MP2": -1.9, "CCSD(T)": -1.8}, {"member": "Al", "r²SCAN": -2.5, "LDA": -3.0, "PBE0": -2.5, "ωB97M-V": -2.5, "Hartree–Fock": -1.9, "MP2": -2.3, "CCSD(T)": -2.3}, {"member": "Si", "r²SCAN": -3.2, "LDA": -3.8, "PBE0": -3.3, "ωB97M-V": -3.2, "Hartree–Fock": -2.6, "MP2": -3.2, "CCSD(T)": -3.1}, {"member": "P", "r²SCAN": -2.9, "LDA": -3.5, "PBE0": -3.0, "ωB97M-V": -2.9, "Hartree–Fock": -2.2, "MP2": -2.9, "CCSD(T)": -2.8}, {"member": "S", "r²SCAN": -2.6, "LDA": -3.3, "PBE0": -2.7, "ωB97M-V": -2.6, "Hartree–Fock": -1.9, "MP2": -2.7, "CCSD(T)": -2.6}, {"member": "Cl", "r²SCAN": -1.5, "LDA": -2.1, "PBE0": -1.6, "ωB97M-V": -1.5, "Hartree–Fock": -0.7, "MP2": -1.5, "CCSD(T)": -1.4}, {"member": "Ar", "r²SCAN": 0.3, "LDA": -0.3, "PBE0": 0.3, "ωB97M-V": 0.4, "Hartree–Fock": 1.1, "MP2": 0.4, "CCSD(T)": 0.5}, {"member": "K", "r²SCAN": 0.5, "LDA": -0.2, "PBE0": 0.4, "ωB97M-V": 0.6, "Hartree–Fock": 1.5, "MP2": 0.5, "CCSD(T)": 0.7}, {"member": "Ca", "r²SCAN": 0.0, "LDA": -0.7, "PBE0": 0.0, "ωB97M-V": 0.2, "Hartree–Fock": 1.2, "MP2": 0.1, "CCSD(T)": 0.4}, {"member": "Sc", "r²SCAN": -1.1, "LDA": -1.8, "PBE0": -1.1, "ωB97M-V": -0.9, "Hartree–Fock": 0.2, "MP2": -1.0, "CCSD(T)": -0.8}, {"member": "Ti", "r²SCAN": -2.0, "LDA": -2.8, "PBE0": -2.1, "ωB97M-V": -1.9, "Hartree–Fock": -0.8, "MP2": -2.2, "CCSD(T)": -1.8}, {"member": "V", "r²SCAN": -2.7, "LDA": -3.5, "PBE0": -2.7, "ωB97M-V": -2.7, "Hartree–Fock": -1.6, "MP2": -3.0, "CCSD(T)": -2.6}, {"member": "Cr", "r²SCAN": -3.2, "LDA": -4.0, "PBE0": -3.2, "ωB97M-V": -3.2, "Hartree–Fock": -2.0, "MP2": -3.5, "CCSD(T)": -3.1}, {"member": "Mn", "r²SCAN": -4.1, "LDA": -4.9, "PBE0": -4.0, "ωB97M-V": -3.8, "Hartree–Fock": -2.4, "MP2": -3.7, "CCSD(T)": -3.6}, {"member": "Fe", "r²SCAN": -5.2, "LDA": -5.9, "PBE0": -5.1, "ωB97M-V": -5.0, "Hartree–Fock": -3.7, "MP2": -5.1, "CCSD(T)": -4.8}, {"member": "Co", "r²SCAN": -6.2, "LDA": -6.8, "PBE0": -6.1, "ωB97M-V": -5.9, "Hartree–Fock": -4.8, "MP2": -6.2, "CCSD(T)": -5.9}, {"member": "Ni", "r²SCAN": -6.9, "LDA": -7.4, "PBE0": -6.8, "ωB97M-V": -6.7, "Hartree–Fock": -5.7, "MP2": -6.9, "CCSD(T)": -6.7}, {"member": "Cu", "r²SCAN": -6.8, "LDA": -7.2, "PBE0": -6.8, "ωB97M-V": -6.6, "Hartree–Fock": -6.3, "MP2": -6.8, "CCSD(T)": -6.7}, {"member": "Zn", "r²SCAN": -6.3, "LDA": -6.6, "PBE0": -6.2, "ωB97M-V": -6.1, "Hartree–Fock": -5.8, "MP2": -6.3, "CCSD(T)": -6.2}, {"member": "Ga", "r²SCAN": -6.4, "LDA": -6.8, "PBE0": -6.3, "ωB97M-V": -6.3, "Hartree–Fock": -5.8, "MP2": -6.5, "CCSD(T)": -6.3}, {"member": "Ge", "r²SCAN": -6.5, "LDA": -7.0, "PBE0": -6.5, "ωB97M-V": -6.4, "Hartree–Fock": -5.9, "MP2": -6.6, "CCSD(T)": -6.5}, {"member": "As", "r²SCAN": -5.7, "LDA": -6.2, "PBE0": -5.7, "ωB97M-V": -5.6, "Hartree–Fock": -5.1, "MP2": -5.9, "CCSD(T)": -5.7}, {"member": "Se", "r²SCAN": -5.0, "LDA": -5.6, "PBE0": -5.0, "ωB97M-V": -5.0, "Hartree–Fock": -4.4, "MP2": -5.2, "CCSD(T)": -5.0}, {"member": "Br", "r²SCAN": -3.6, "LDA": -4.2, "PBE0": -3.7, "ωB97M-V": -3.6, "Hartree–Fock": -3.1, "MP2": -3.6, "CCSD(T)": -3.5}, {"member": "Kr", "r²SCAN": -1.7, "LDA": -2.3, "PBE0": -1.8, "ωB97M-V": -1.6, "Hartree–Fock": -1.2, "MP2": -1.7, "CCSD(T)": -1.6}, {"member": "Rb", "r²SCAN": -1.1, "LDA": -1.7, "PBE0": -1.2, "ωB97M-V": -1.1, "Hartree–Fock": -0.4, "MP2": -1.1, "CCSD(T)": -1.0}, {"member": "Sr", "r²SCAN": -1.1, "LDA": -1.6, "PBE0": -1.1, "ωB97M-V": -1.0, "Hartree–Fock": -0.2, "MP2": -1.0, "CCSD(T)": -0.8}, {"member": "Y", "r²SCAN": -1.4, "LDA": -2.0, "PBE0": -1.5, "ωB97M-V": -1.3, "Hartree–Fock": -0.5, "MP2": -1.4, "CCSD(T)": -1.2}, {"member": "Zr", "r²SCAN": -1.8, "LDA": -2.5, "PBE0": -1.9, "ωB97M-V": -1.8, "Hartree–Fock": -0.9, "MP2": -1.9, "CCSD(T)": -1.7}, {"member": "Mo", "r²SCAN": -2.2, "LDA": -3.0, "PBE0": -2.3, "ωB97M-V": -2.4, "Hartree–Fock": -1.0, "MP2": -2.5, "CCSD(T)": -2.2}, {"member": "Tc", "r²SCAN": -2.8, "LDA": -3.5, "PBE0": -2.9, "ωB97M-V": -2.8, "Hartree–Fock": -1.5, "MP2": -3.0, "CCSD(T)": -2.6}, {"member": "Ru", "r²SCAN": -3.0, "LDA": -3.7, "PBE0": -3.0, "ωB97M-V": -2.9, "Hartree–Fock": -1.9, "MP2": -3.3, "CCSD(T)": -3.0}, {"member": "Rh", "r²SCAN": -3.0, "LDA": -3.7, "PBE0": -3.0, "ωB97M-V": -2.9, "Hartree–Fock": -2.1, "MP2": -3.2, "CCSD(T)": -2.9}, {"member": "Pd", "r²SCAN": -2.8, "LDA": -3.3, "PBE0": -2.8, "ωB97M-V": -2.6, "Hartree–Fock": -2.1, "MP2": -2.8, "CCSD(T)": -2.7}, {"member": "Ag", "r²SCAN": -2.3, "LDA": -2.8, "PBE0": -2.3, "ωB97M-V": -2.2, "Hartree–Fock": -1.6, "MP2": -2.3, "CCSD(T)": -2.2}, {"member": "In", "r²SCAN": -2.1, "LDA": -2.6, "PBE0": -2.1, "ωB97M-V": -2.0, "Hartree–Fock": -1.4, "MP2": -2.2, "CCSD(T)": -2.0}, {"member": "Sn", "r²SCAN": -2.4, "LDA": -3.0, "PBE0": -2.5, "ωB97M-V": -2.4, "Hartree–Fock": -1.7, "MP2": -2.6, "CCSD(T)": -2.4}, {"member": "Sb", "r²SCAN": -1.9, "LDA": -2.5, "PBE0": -2.0, "ωB97M-V": -1.9, "Hartree–Fock": -1.2, "MP2": -2.0, "CCSD(T)": -1.9}, {"member": "Te", "r²SCAN": -1.6, "LDA": -2.2, "PBE0": -1.7, "ωB97M-V": -1.6, "Hartree–Fock": -0.9, "MP2": -1.7, "CCSD(T)": -1.5}, {"member": "Xe", "r²SCAN": 0.8, "LDA": 0.2, "PBE0": 0.7, "ωB97M-V": 0.8, "Hartree–Fock": 1.4, "MP2": 1.0, "CCSD(T)": 1.1}, {"member": "Cs", "r²SCAN": 0.9, "LDA": 0.3, "PBE0": 0.8, "ωB97M-V": 0.9, "Hartree–Fock": 1.8, "MP2": 1.1, "CCSD(T)": 1.2}, {"member": "Ba", "r²SCAN": 0.4, "LDA": -0.2, "PBE0": 0.4, "ωB97M-V": 0.5, "Hartree–Fock": 1.5, "MP2": 0.7, "CCSD(T)": 0.8}, {"member": "La", "r²SCAN": -0.3, "LDA": -1.0, "PBE0": -0.3, "ωB97M-V": -0.2, "Hartree–Fock": 1.0, "MP2": 0.0, "CCSD(T)": 0.2}, {"member": "Lu", "r²SCAN": -6.4, "LDA": -6.9, "PBE0": -6.4, "ωB97M-V": -6.3, "Hartree–Fock": -5.6, "MP2": -6.6, "CCSD(T)": -6.3}, {"member": "Hf", "r²SCAN": -6.2, "LDA": -6.7, "PBE0": -6.2, "ωB97M-V": -6.1, "Hartree–Fock": -5.5, "MP2": -6.4, "CCSD(T)": -6.1}, {"member": "Ta", "r²SCAN": -6.2, "LDA": -6.7, "PBE0": -6.2, "ωB97M-V": -6.0, "Hartree–Fock": -5.4, "MP2": -6.3, "CCSD(T)": -6.0}, {"member": "W", "r²SCAN": -5.9, "LDA": -6.5, "PBE0": -5.9, "ωB97M-V": -5.9, "Hartree–Fock": -4.8, "MP2": -6.1, "CCSD(T)": -5.8}, {"member": "Re", "r²SCAN": -5.8, "LDA": -6.5, "PBE0": -5.9, "ωB97M-V": -5.7, "Hartree–Fock": -4.7, "MP2": -5.6, "CCSD(T)": -5.5}, {"member": "Os", "r²SCAN": -6.0, "LDA": -6.7, "PBE0": -6.0, "ωB97M-V": -5.9, "Hartree–Fock": -4.9, "MP2": -6.0, "CCSD(T)": -5.8}, {"member": "Ir", "r²SCAN": -5.7, "LDA": -6.4, "PBE0": -5.7, "ωB97M-V": -5.6, "Hartree–Fock": -4.7, "MP2": -5.8, "CCSD(T)": -5.5}, {"member": "Pt", "r²SCAN": -5.4, "LDA": -5.8, "PBE0": -5.3, "ωB97M-V": -5.2, "Hartree–Fock": -4.5, "MP2": -5.3, "CCSD(T)": -5.1}, {"member": "Au", "r²SCAN": -4.5, "LDA": -4.9, "PBE0": -4.5, "ωB97M-V": -4.3, "Hartree–Fock": -3.8, "MP2": -4.5, "CCSD(T)": -4.3}, {"member": "Hg", "r²SCAN": -3.6, "LDA": -4.0, "PBE0": -3.6, "ωB97M-V": -3.5, "Hartree–Fock": -3.0, "MP2": -3.6, "CCSD(T)": -3.4}, {"member": "Tl", "r²SCAN": -3.6, "LDA": -4.1, "PBE0": -3.6, "ωB97M-V": -3.5, "Hartree–Fock": -3.0, "MP2": -3.7, "CCSD(T)": -3.5}, {"member": "Bi", "r²SCAN": -3.1, "LDA": -3.7, "PBE0": -3.2, "ωB97M-V": -3.1, "Hartree–Fock": -2.4, "MP2": -3.2, "CCSD(T)": -3.1}], "agreement": {"margin": 0.5, "all methods but Hartree–Fock": {"on_each_member's_sign": {"agree": 59, "disagree": 0, "too_close_to_tell": 7}, "on_each_pair's_order": {"agree": 1729, "disagree": 0, "too_close_to_tell": 416}}, "all methods": {"on_each_member's_sign": {"agree": 55, "disagree": 2, "too_close_to_tell": 9}, "on_each_pair's_order": {"agree": 1669, "disagree": 3, "too_close_to_tell": 473}}, "LDA against r²SCAN": {"on_each_member's_sign": {"agree": 59, "disagree": 0, "too_close_to_tell": 7}, "on_each_pair's_order": {"agree": 1765, "disagree": 0, "too_close_to_tell": 380}, "mean_difference": -0.588, "mean_absolute_difference_as_percent_of_the_mean_size": 16.4, "mean_absolute_difference_in_changes_between_members_as_percent_of_their_mean_size": 5.2}, "PBE0 against r²SCAN": {"on_each_member's_sign": {"agree": 61, "disagree": 0, "too_close_to_tell": 5}, "on_each_pair's_order": {"agree": 1791, "disagree": 0, "too_close_to_tell": 354}, "mean_difference": -0.0288, "mean_absolute_difference_as_percent_of_the_mean_size": 1.5, "mean_absolute_difference_in_changes_between_members_as_percent_of_their_mean_size": 2.7}, "ωB97M-V against r²SCAN": {"on_each_member's_sign": {"agree": 61, "disagree": 0, "too_close_to_tell": 5}, "on_each_pair's_order": {"agree": 1793, "disagree": 0, "too_close_to_tell": 352}, "mean_difference": 0.0758, "mean_absolute_difference_as_percent_of_the_mean_size": 2.3, "mean_absolute_difference_in_changes_between_members_as_percent_of_their_mean_size": 3.6}, "MP2 against r²SCAN": {"on_each_member's_sign": {"agree": 61, "disagree": 0, "too_close_to_tell": 5}, "on_each_pair's_order": {"agree": 1772, "disagree": 0, "too_close_to_tell": 373}, "mean_difference": -0.0258, "mean_absolute_difference_as_percent_of_the_mean_size": 2.9, "mean_absolute_difference_in_changes_between_members_as_percent_of_their_mean_size": 6.2}, "CCSD(T) against r²SCAN": {"on_each_member's_sign": {"agree": 61, "disagree": 0, "too_close_to_tell": 5}, "on_each_pair's_order": {"agree": 1780, "disagree": 0, "too_close_to_tell": 365}, "mean_difference": 0.148, "mean_absolute_difference_as_percent_of_the_mean_size": 4.2, "mean_absolute_difference_in_changes_between_members_as_percent_of_their_mean_size": 5.0}, "Hartree–Fock against r²SCAN": {"on_each_member's_sign": {"agree": 57, "disagree": 0, "too_close_to_tell": 9}, "on_each_pair's_order": {"agree": 1725, "disagree": 0, "too_close_to_tell": 420}, "mean_difference": 0.823, "mean_absolute_difference_as_percent_of_the_mean_size": 23.0, "mean_absolute_difference_in_changes_between_members_as_percent_of_their_mean_size": 13.0}}}, {"quantity": "the closest approach at 1000 eV, in Å", "methods_and_checks": [{"for": ["H", "He", "Li", "Be", "B", "C", "N", "O", "F", "Ne", "Na", "Mg", "Al", "Si", "P", "S", "Cl", "Ar", "K", "Ca", "Sc", "Ti", "V", "Cr", "Mn", "Fe", "Co", "Ni", "Cu", "Zn", "Ga", "Ge", "As", "Se", "Br", "Kr", "Rb", "Sr", "Y", "Zr", "Mo", "Ru", "Rh", "Pd", "Ag", "In", "Sn", "Sb", "Te", "Xe", "Cs", "Ba", "La", "Lu", "Hf", "Ta", "W", "Re", "Os", "Ir", "Pt", "Au", "Hg", "Tl", "Bi"], "about": "All-electron calculations in PySCF, spin-unrestricted, with scalar relativity (spin-free X2C), Gaussian nuclei, density fitting and no spin–orbit coupling. The basis is Dyall's uncontracted all-electron triple-zeta one, to which we added even-tempered diffuse functions, and d and f functions in its gaps. It has no counterpoise correction. Of the functionals, r²SCAN is the main one, and only ωB97M-V has a term for dispersion. At each distance r²SCAN searched the spins and the numbers of filled σ, π, δ and φ orbitals, in the like double-zeta basis, with real orbitals and the symmetry C2v. It moved one electron at a time, tried the neighbouring distances' configurations and orbitals, and tried opposite spins on the two atoms. The other methods ranked up to twelve of its configurations within 2 eV of its lowest, in that basis. Its own lowest few and each of theirs were then run in the triple-zeta basis, where each method gives its lowest. They all start from r²SCAN's orbitals, so they can miss a state that it puts higher or lacks, as where Hartree–Fock would part the two spins further, or slide into another of the same symmetry. No solution's stability was tested, so one may be a saddle point, and too high. For each free atom, up to eight within 2 eV were run in every method. A d-block atom was also run from every high-spin filling of its s and d orbitals, and of their hybrids. Under about 100 eV, Hartree–Fock then made a like search of its own for the pair, and gives the lower of its two results. MP2 and CCSD(T) weren't run on that search's states. The turning point of a head-on collision with that energy in the centre-of-mass frame, by interpolating each method's energies. MP2 and CCSD(T) freeze the inner shells of heavy pairs. Hartree–Fock has no correlation, so it's also tallied apart. Pairs of noble gases missed our check against 26 curves of 14 pairs, which were fitted to the scattering of fast beams between 1954 and 1974, and mostly come from one review (Leonas, Sov. Phys. Usp. 15, 266 (1973)). At the middles of those curves, from 0.4 to 78 eV, r²SCAN's closest approach is off by a mean 5.4% (the mark was 5%, the signed mean is +3.7% and the worst 13%), CCSD(T)'s by 5.4% and the ZBL formula's by 9.7%. In its changes between pairs, of a mean 0.61 Å, r²SCAN is off by 21% (the mark was a third), with the right sign in 219 of the 222 over 0.1 Å. Other pairs are unchecked."}, {"for": ["Tc"], "about": "All-electron calculations in PySCF, spin-unrestricted, with scalar relativity (spin-free X2C), Gaussian nuclei, density fitting and no spin–orbit coupling. The basis is Dyall's uncontracted all-electron triple-zeta one, to which we added even-tempered diffuse functions, and d and f functions in its gaps. It has no counterpoise correction. Of the functionals, r²SCAN is the main one, and only ωB97M-V has a term for dispersion. At each distance r²SCAN searched the spins and the numbers of filled σ, π, δ and φ orbitals, in the like double-zeta basis, with real orbitals and the symmetry C2v. It moved one electron at a time, tried the neighbouring distances' configurations and orbitals, and tried opposite spins on the two atoms. The other methods ranked up to twelve of its configurations within 2 eV of its lowest, in that basis. Its own lowest few and each of theirs were then run in the triple-zeta basis, where each method gives its lowest. They all start from r²SCAN's orbitals, so they can miss a state that it puts higher or lacks, as where Hartree–Fock would part the two spins further, or slide into another of the same symmetry. No solution's stability was tested, so one may be a saddle point, and too high. For each free atom, up to eight within 2 eV were run in every method. A d-block atom was also run from every high-spin filling of its s and d orbitals, and of their hybrids. Under about 100 eV, Hartree–Fock then made a like search of its own for the pair, and gives the lower of its two results. MP2 and CCSD(T) weren't run on that search's states. Since r²SCAN doesn't keep Tc's d⁵s², every method, with MP2 and CCSD(T), was also run under about 15 eV from the free atoms' Hartree–Fock orbitals, with Tc in that state and any spins opposed, and gives its lowest result. The turning point of a head-on collision with that energy in the centre-of-mass frame, by interpolating each method's energies. MP2 and CCSD(T) freeze the inner shells of heavy pairs. Hartree–Fock has no correlation, so it's also tallied apart. Pairs of noble gases missed our check against 26 curves of 14 pairs, which were fitted to the scattering of fast beams between 1954 and 1974, and mostly come from one review (Leonas, Sov. Phys. Usp. 15, 266 (1973)). At the middles of those curves, from 0.4 to 78 eV, r²SCAN's closest approach is off by a mean 5.4% (the mark was 5%, the signed mean is +3.7% and the worst 13%), CCSD(T)'s by 5.4% and the ZBL formula's by 9.7%. In its changes between pairs, of a mean 0.61 Å, r²SCAN is off by 21% (the mark was a third), with the right sign in 219 of the 222 over 0.1 Å. Other pairs are unchecked."}], "members": [{"member": "H", "r²SCAN": 0.23, "LDA": 0.23, "PBE0": 0.23, "ωB97M-V": 0.23, "Hartree–Fock": 0.23, "MP2": 0.23, "CCSD(T)": 0.23}, {"member": "He", "r²SCAN": 0.313, "LDA": 0.313, "PBE0": 0.313, "ωB97M-V": 0.313, "Hartree–Fock": 0.313, "MP2": 0.313, "CCSD(T)": 0.313}, {"member": "Li", "r²SCAN": 0.367, "LDA": 0.366, "PBE0": 0.367, "ωB97M-V": 0.367, "Hartree–Fock": 0.367, "MP2": 0.367, "CCSD(T)": 0.367}, {"member": "Be", "r²SCAN": 0.406, "LDA": 0.406, "PBE0": 0.406, "ωB97M-V": 0.407, "Hartree–Fock": 0.407, "MP2": 0.407, "CCSD(T)": 0.407}, {"member": "B", "r²SCAN": 0.438, "LDA": 0.438, "PBE0": 0.438, "ωB97M-V": 0.439, "Hartree–Fock": 0.439, "MP2": 0.439, "CCSD(T)": 0.439}, {"member": "C", "r²SCAN": 0.465, "LDA": 0.464, "PBE0": 0.465, "ωB97M-V": 0.465, "Hartree–Fock": 0.465, "MP2": 0.465, "CCSD(T)": 0.465}, {"member": "N", "r²SCAN": 0.487, "LDA": 0.486, "PBE0": 0.487, "ωB97M-V": 0.487, "Hartree–Fock": 0.488, "MP2": 0.487, "CCSD(T)": 0.487}, {"member": "O", "r²SCAN": 0.507, "LDA": 0.506, "PBE0": 0.507, "ωB97M-V": 0.507, "Hartree–Fock": 0.507, "MP2": 0.507, "CCSD(T)": 0.507}, {"member": "F", "r²SCAN": 0.524, "LDA": 0.523, "PBE0": 0.524, "ωB97M-V": 0.524, "Hartree–Fock": 0.525, "MP2": 0.524, "CCSD(T)": 0.524}, {"member": "Ne", "r²SCAN": 0.54, "LDA": 0.539, "PBE0": 0.54, "ωB97M-V": 0.54, "Hartree–Fock": 0.541, "MP2": 0.54, "CCSD(T)": 0.54}, {"member": "Na", "r²SCAN": 0.554, "LDA": 0.552, "PBE0": 0.553, "ωB97M-V": 0.554, "Hartree–Fock": 0.554, "MP2": 0.554, "CCSD(T)": 0.554}, {"member": "Mg", "r²SCAN": 0.566, "LDA": 0.565, "PBE0": 0.566, "ωB97M-V": 0.566, "Hartree–Fock": 0.567, "MP2": 0.567, "CCSD(T)": 0.567}, {"member": "Al", "r²SCAN": 0.579, "LDA": 0.578, "PBE0": 0.579, "ωB97M-V": 0.579, "Hartree–Fock": 0.58}, {"member": "Si", "r²SCAN": 0.592, "LDA": 0.59, "PBE0": 0.591, "ωB97M-V": 0.592, "Hartree–Fock": 0.593, "MP2": 0.592, "CCSD(T)": 0.592}, {"member": "P", "r²SCAN": 0.604, "LDA": 0.602, "PBE0": 0.603, "ωB97M-V": 0.603, "Hartree–Fock": 0.605, "MP2": 0.604, "CCSD(T)": 0.604}, {"member": "S", "r²SCAN": 0.614, "LDA": 0.613, "PBE0": 0.614, "ωB97M-V": 0.614, "Hartree–Fock": 0.615, "MP2": 0.614, "CCSD(T)": 0.615}, {"member": "Cl", "r²SCAN": 0.624, "LDA": 0.623, "PBE0": 0.624, "ωB97M-V": 0.624, "Hartree–Fock": 0.626, "MP2": 0.625, "CCSD(T)": 0.625}, {"member": "Ar", "r²SCAN": 0.634, "LDA": 0.632, "PBE0": 0.634, "ωB97M-V": 0.634, "Hartree–Fock": 0.635, "MP2": 0.634, "CCSD(T)": 0.635}, {"member": "K", "r²SCAN": 0.641, "LDA": 0.639, "PBE0": 0.641, "ωB97M-V": 0.641, "Hartree–Fock": 0.642, "MP2": 0.641, "CCSD(T)": 0.641}, {"member": "Ca", "r²SCAN": 0.646, "LDA": 0.644, "PBE0": 0.646, "ωB97M-V": 0.646, "Hartree–Fock": 0.647, "MP2": 0.646, "CCSD(T)": 0.646}, {"member": "Sc", "r²SCAN": 0.649, "LDA": 0.648, "PBE0": 0.649, "ωB97M-V": 0.649, "Hartree–Fock": 0.651, "MP2": 0.649, "CCSD(T)": 0.65}, {"member": "Ti", "r²SCAN": 0.652, "LDA": 0.65, "PBE0": 0.652, "ωB97M-V": 0.652, "Hartree–Fock": 0.653, "MP2": 0.652, "CCSD(T)": 0.652}, {"member": "V", "r²SCAN": 0.654, "LDA": 0.653, "PBE0": 0.654, "ωB97M-V": 0.654, "Hartree–Fock": 0.655, "MP2": 0.654, "CCSD(T)": 0.655}, {"member": "Cr", "r²SCAN": 0.657, "LDA": 0.655, "PBE0": 0.656, "ωB97M-V": 0.657, "Hartree–Fock": 0.658, "MP2": 0.657, "CCSD(T)": 0.657}, {"member": "Mn", "r²SCAN": 0.659, "LDA": 0.657, "PBE0": 0.659, "ωB97M-V": 0.659, "Hartree–Fock": 0.66}, {"member": "Fe", "r²SCAN": 0.661, "LDA": 0.66, "PBE0": 0.661, "ωB97M-V": 0.661, "Hartree–Fock": 0.662}, {"member": "Co", "r²SCAN": 0.664, "LDA": 0.663, "PBE0": 0.664, "ωB97M-V": 0.664, "Hartree–Fock": 0.665}, {"member": "Ni", "r²SCAN": 0.667, "LDA": 0.666, "PBE0": 0.667, "ωB97M-V": 0.668, "Hartree–Fock": 0.668}, {"member": "Cu", "r²SCAN": 0.672, "LDA": 0.671, "PBE0": 0.672, "ωB97M-V": 0.672, "Hartree–Fock": 0.673}, {"member": "Zn", "r²SCAN": 0.678, "LDA": 0.677, "PBE0": 0.678, "ωB97M-V": 0.678, "Hartree–Fock": 0.679}, {"member": "Ga", "r²SCAN": 0.685, "LDA": 0.684, "PBE0": 0.685, "ωB97M-V": 0.685, "Hartree–Fock": 0.685}, {"member": "Ge", "r²SCAN": 0.692, "LDA": 0.691, "PBE0": 0.692, "ωB97M-V": 0.692, "Hartree–Fock": 0.693}, {"member": "As", "r²SCAN": 0.7, "LDA": 0.698, "PBE0": 0.7, "ωB97M-V": 0.7, "Hartree–Fock": 0.701, "MP2": 0.7}, {"member": "Se", "r²SCAN": 0.707, "LDA": 0.706, "PBE0": 0.707, "ωB97M-V": 0.707, "Hartree–Fock": 0.708, "MP2": 0.707, "CCSD(T)": 0.707}, {"member": "Br", "r²SCAN": 0.715, "LDA": 0.713, "PBE0": 0.715, "ωB97M-V": 0.715, "Hartree–Fock": 0.716, "MP2": 0.715, "CCSD(T)": 0.715}, {"member": "Kr", "r²SCAN": 0.723, "LDA": 0.721, "PBE0": 0.722, "ωB97M-V": 0.723, "Hartree–Fock": 0.724, "MP2": 0.723, "CCSD(T)": 0.723}, {"member": "Rb", "r²SCAN": 0.729, "LDA": 0.727, "PBE0": 0.729, "ωB97M-V": 0.729, "Hartree–Fock": 0.73, "MP2": 0.729, "CCSD(T)": 0.729}, {"member": "Sr", "r²SCAN": 0.734, "LDA": 0.732, "PBE0": 0.733, "ωB97M-V": 0.734, "Hartree–Fock": 0.735, "MP2": 0.734, "CCSD(T)": 0.734}, {"member": "Y", "r²SCAN": 0.737, "LDA": 0.736, "PBE0": 0.737, "ωB97M-V": 0.738, "Hartree–Fock": 0.739, "MP2": 0.738, "CCSD(T)": 0.738}, {"member": "Zr", "r²SCAN": 0.741, "LDA": 0.739, "PBE0": 0.74, "ωB97M-V": 0.741, "Hartree–Fock": 0.742, "MP2": 0.741, "CCSD(T)": 0.741}, {"member": "Mo", "r²SCAN": 0.746, "LDA": 0.744, "PBE0": 0.745, "ωB97M-V": 0.746, "Hartree–Fock": 0.747, "MP2": 0.746, "CCSD(T)": 0.746}, {"member": "Tc", "r²SCAN": 0.748, "LDA": 0.746, "PBE0": 0.748, "ωB97M-V": 0.748, "Hartree–Fock": 0.749, "MP2": 0.748, "CCSD(T)": 0.748}, {"member": "Ru", "r²SCAN": 0.751, "LDA": 0.749, "PBE0": 0.75, "ωB97M-V": 0.75, "Hartree–Fock": 0.752, "MP2": 0.751, "CCSD(T)": 0.751}, {"member": "Rh", "r²SCAN": 0.754, "LDA": 0.753, "PBE0": 0.754, "ωB97M-V": 0.754, "Hartree–Fock": 0.756}, {"member": "Pd", "r²SCAN": 0.759, "LDA": 0.757, "PBE0": 0.759, "ωB97M-V": 0.759, "Hartree–Fock": 0.76, "MP2": 0.759, "CCSD(T)": 0.759}, {"member": "Ag", "r²SCAN": 0.764, "LDA": 0.762, "PBE0": 0.764, "ωB97M-V": 0.764, "Hartree–Fock": 0.765}, {"member": "In", "r²SCAN": 0.773, "LDA": 0.771, "PBE0": 0.773, "ωB97M-V": 0.773, "Hartree–Fock": 0.775}, {"member": "Sn", "r²SCAN": 0.777, "LDA": 0.776, "PBE0": 0.777, "ωB97M-V": 0.778, "Hartree–Fock": 0.78}, {"member": "Sb", "r²SCAN": 0.782, "LDA": 0.78, "PBE0": 0.782, "ωB97M-V": 0.782, "Hartree–Fock": 0.784}, {"member": "Te", "r²SCAN": 0.786, "LDA": 0.784, "PBE0": 0.786, "ωB97M-V": 0.786, "Hartree–Fock": 0.789}, {"member": "Xe", "r²SCAN": 0.793, "LDA": 0.791, "PBE0": 0.793, "ωB97M-V": 0.794, "Hartree–Fock": 0.797, "MP2": 0.795, "CCSD(T)": 0.795}, {"member": "Cs", "r²SCAN": 0.795, "LDA": 0.792, "PBE0": 0.794, "ωB97M-V": 0.795, "Hartree–Fock": 0.798, "MP2": 0.796, "CCSD(T)": 0.797}, {"member": "Ba", "r²SCAN": 0.794, "LDA": 0.792, "PBE0": 0.794, "ωB97M-V": 0.794, "Hartree–Fock": 0.798, "MP2": 0.795, "CCSD(T)": 0.796}, {"member": "La", "r²SCAN": 0.791, "LDA": 0.789, "PBE0": 0.791, "ωB97M-V": 0.792, "Hartree–Fock": 0.796, "MP2": 0.793, "CCSD(T)": 0.794}, {"member": "Lu", "r²SCAN": 0.777, "LDA": 0.776, "PBE0": 0.776, "ωB97M-V": 0.777, "Hartree–Fock": 0.777}, {"member": "Hf", "r²SCAN": 0.78, "LDA": 0.778, "PBE0": 0.779, "ωB97M-V": 0.78, "Hartree–Fock": 0.78}, {"member": "Ta", "r²SCAN": 0.782, "LDA": 0.781, "PBE0": 0.782, "ωB97M-V": 0.783, "Hartree–Fock": 0.783}, {"member": "W", "r²SCAN": 0.786, "LDA": 0.784, "PBE0": 0.785, "ωB97M-V": 0.785, "Hartree–Fock": 0.787}, {"member": "Re", "r²SCAN": 0.789, "LDA": 0.787, "PBE0": 0.789, "ωB97M-V": 0.789, "Hartree–Fock": 0.79}, {"member": "Os", "r²SCAN": 0.792, "LDA": 0.791, "PBE0": 0.792, "ωB97M-V": 0.792, "Hartree–Fock": 0.793}, {"member": "Ir", "r²SCAN": 0.797, "LDA": 0.795, "PBE0": 0.797, "ωB97M-V": 0.797, "Hartree–Fock": 0.798}, {"member": "Pt", "r²SCAN": 0.802, "LDA": 0.8, "PBE0": 0.802, "ωB97M-V": 0.802, "Hartree–Fock": 0.803}, {"member": "Au", "r²SCAN": 0.808, "LDA": 0.806, "PBE0": 0.808, "ωB97M-V": 0.808, "Hartree–Fock": 0.809}, {"member": "Hg", "r²SCAN": 0.814, "LDA": 0.812, "PBE0": 0.813, "ωB97M-V": 0.814, "Hartree–Fock": 0.815}, {"member": "Tl", "r²SCAN": 0.819, "LDA": 0.817, "PBE0": 0.819, "ωB97M-V": 0.819, "Hartree–Fock": 0.821}, {"member": "Bi", "r²SCAN": 0.83, "LDA": 0.828, "PBE0": 0.83, "ωB97M-V": 0.83, "Hartree–Fock": 0.832}], "agreement": {"margin": 0.005, "all methods but Hartree–Fock": {"on_each_member's_sign": {"agree": 66, "disagree": 0}, "on_each_pair's_order": {"agree": 2075, "disagree": 0, "too_close_to_tell": 70}}, "all methods": {"on_each_member's_sign": {"agree": 66, "disagree": 0}, "on_each_pair's_order": {"agree": 2071, "disagree": 0, "too_close_to_tell": 74}}, "LDA against r²SCAN": {"on_each_member's_sign": {"agree": 66, "disagree": 0}, "on_each_pair's_order": {"agree": 2078, "disagree": 0, "too_close_to_tell": 67}, "mean_difference": -0.0015, "mean_absolute_difference_as_percent_of_the_mean_size": 0.2, "mean_absolute_difference_in_changes_between_members_as_percent_of_their_mean_size": 0.5}, "PBE0 against r²SCAN": {"on_each_member's_sign": {"agree": 66, "disagree": 0}, "on_each_pair's_order": {"agree": 2077, "disagree": 0, "too_close_to_tell": 68}, "mean_difference": -0.000212, "mean_absolute_difference_as_percent_of_the_mean_size": 0.0, "mean_absolute_difference_in_changes_between_members_as_percent_of_their_mean_size": 0.2}, "ωB97M-V against r²SCAN": {"on_each_member's_sign": {"agree": 66, "disagree": 0}, "on_each_pair's_order": {"agree": 2077, "disagree": 0, "too_close_to_tell": 68}, "mean_difference": 7.58e-05, "mean_absolute_difference_as_percent_of_the_mean_size": 0.0, "mean_absolute_difference_in_changes_between_members_as_percent_of_their_mean_size": 0.2}, "MP2 against r²SCAN": {"on_each_member's_sign": {"agree": 39, "disagree": 0}, "on_each_pair's_order": {"agree": 721, "disagree": 0, "too_close_to_tell": 20}, "mean_difference": 0.000282, "mean_absolute_difference_as_percent_of_the_mean_size": 0.0, "mean_absolute_difference_in_changes_between_members_as_percent_of_their_mean_size": 0.3}, "CCSD(T) against r²SCAN": {"on_each_member's_sign": {"agree": 38, "disagree": 0}, "on_each_pair's_order": {"agree": 683, "disagree": 0, "too_close_to_tell": 20}, "mean_difference": 0.000474, "mean_absolute_difference_as_percent_of_the_mean_size": 0.1, "mean_absolute_difference_in_changes_between_members_as_percent_of_their_mean_size": 0.4}, "Hartree–Fock against r²SCAN": {"on_each_member's_sign": {"agree": 66, "disagree": 0}, "on_each_pair's_order": {"agree": 2074, "disagree": 0, "too_close_to_tell": 71}, "mean_difference": 0.00123, "mean_absolute_difference_as_percent_of_the_mean_size": 0.2, "mean_absolute_difference_in_changes_between_members_as_percent_of_their_mean_size": 0.6}}}]}